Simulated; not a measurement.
{"step": "Si–O + H₂ → Si–H + H–O", "site": "one of the stack's own Si–O bonds", "place": "0.7 Å into the amorphous SiO₂ from interface 1, amorphous Y₂O₃ under amorphous SiO₂", "stack": "amorphous Y₂O₃ on amorphous SiO₂", "series": ["the reactions of one bond (at Si112–O173, one of the stack's own Si–O bonds) in a stack of amorphous Y₂O₃ on amorphous SiO₂, by the reagent"], "model": "The clean cell has 205 atoms and is 11.0 × 11.0 Å in the plane. It repeats 12 Å of amorphous Y₂O₃ and 13 Å of amorphous SiO₂, with no vacuum. The periodic stack has 12 Å of amorphous Y₂O₃ and 13 Å of amorphous SiO₂, with two abrupt interfaces and no hydrogen. Both glasses were melted and quenched together, with walls to keep their cations from mixing, on the learned potential NEP89, and then annealed on the learned potential PET-MAD, while a restraint kept the layers from polarising along the normal. This one was chosen from 8 that r²SCAN relaxed, by their energies, gaps, built-in fields and odd coordinations. r²SCAN aged it by keeping whichever of 770 local disturbances lowered it, and relaxed its atoms and its period at a fixed area. The disorder of so small a cell leaves a built-in field of about 0.5 V/nm in the amorphous Y₂O₃, in r²SCAN. It is one model of many possible local structures.", "method": "Plane-wave PAW DFT in our DFT code, with waves that fade out about a cutoff of 510 eV and end at 561, the one k-point (¼, ¼, ¼) and 0.01 eV of Gaussian smearing. A model of springs sketched routes for this step, with its possible partners and the sides from which they meet. PET-MAD and another learned potential followed those, and proposed 2 routes. The meta-GGA r²SCAN took a single point at each one's top, and relaxed the ends of each, with all atoms free in a fixed lattice. It ran a climbing-image nudged elastic band of five inner images on 1 of them. The screened hybrid HSE06 then relaxed that route's ends and band again. The values in the double range-separated hybrid HISS are single points on HSE06's structures. The values in r²SCAN+rVV10 and the GGA RPBE are single points on r²SCAN's structures. The periodic images of each stage's fitted dipole are removed by this study's own model of layered dielectrics. Every functional's start, top and end were solved with a search for lower electronic states. This is one step at one site of one model, and another mechanism can be lower. The energies have no vibrations, tunnelling or temperature.", "known_errors": "Against 10 measured activation energies of H₂'s reaction with dangling bonds and of the H's loss, with zero-point terms, HSE06 was 0.35 eV off on average (16% of their size). That missed our marks, but beat predicting no change between like cases. The others' mean misses were: HISS 0.36 eV (17%), r²SCAN 0.39 eV (18%). At the Si and Ge of a channel, its barriers counted from H₂ in the gas were on average 0.33 eV too low (21%), and its energies to free an H atom 0.48 eV too high (18%). Some of the measured barriers count from H₂ dissolved in the oxide, which could move that first error by 0.1 eV (6%) either way. Those are all in Si, SiGe, SiC or SiO₂, and no other material's, passivant's or step's energy was checked. In 162 cases drawn at random, a wider search from another seed found a top over 0.1 eV lower in r²SCAN for 11, by up to 1.05 eV (65% of its barrier). In 124 cases, VASP's r²SCAN barrier on the same structures differed by 0.01 eV on average (0.9%).", "notes": ["In HSE06 and r²SCAN an atom over 5 Å away moves by over 0.4 Å between the ends, so the energies may include a change in the stack itself.", "The two paths differ in whether Y18–O171 and Y22–O168 change, so some of the functionals' spread may come from that."], "conventions": "The reaction energy is the end's less the start's. Each is this route's own local minimum, with the reactants or the products side by side, and their lowest form can lie well under it. Atoms keep their numbers in the clean stack, but for added ones and the site's own H, which follow those, and z runs across the layers. Each near atom is given in one periodic image, so a bond may cross the cell's edge. An IAO charge is an atom's charge in our DFT code's intrinsic atomic orbitals.", "bonds_in_HSE06": {"broken": ["Y3–O44", "Si112–O173", "H206–H207"], "formed": ["Y8–O44", "Y22–O72", "Y34–O196", "Si112–H206", "O173–H207"]}, "barrier_eV": {"HSE06": 1.35, "HISS": 1.47, "r²SCAN": 1.32, "r²SCAN+rVV10": 1.3, "RPBE": 1.26}, "reverse_barrier_eV": {"HSE06": 1.51, "HISS": 1.62, "r²SCAN": 1.4, "r²SCAN+rVV10": 1.39, "RPBE": 1.29}, "reaction_energy_eV": {"HSE06": -0.16, "HISS": -0.15, "r²SCAN": -0.08, "r²SCAN+rVV10": -0.09, "RPBE": -0.03}, "eV over the neutral site alone and H₂ in the gas": {"start": {"HSE06": 0.43, "HISS": 0.41, "r²SCAN": 0.38, "r²SCAN+rVV10": 0.28, "RPBE": 0.75}, "top": {"HSE06": 1.78, "HISS": 1.88, "r²SCAN": 1.7, "r²SCAN+rVV10": 1.59, "RPBE": 2.01}, "end": {"HSE06": 0.27, "HISS": 0.25, "r²SCAN": 0.31, "r²SCAN+rVV10": 0.2, "RPBE": 0.73}}, "agreement_of_the_functionals": {"spread_of_the_barrier": "0.21 eV, or 16% of HSE06's barrier", "all_give_the_reaction_energy_one_sign": true}, "paths": {"HSE06": {"distance_along_it_angstrom": [0.0, 0.39, 1.1, 2.48, 3.75, 5.01, 6.33], "uncorrected_energy_eV": [0.0, 0.01, 0.04, 0.49, 1.35, 0.08, -0.14], "lengths_angstrom": {"Y3–O44": [2.33, 2.34, 2.35, 2.38, 2.45, 2.63, 3.27], "Y8–O44": [3.83, 3.82, 3.82, 3.74, 3.63, 3.42, 2.8], "Y22–O72": [3.29, 3.12, 2.88, 2.81, 2.77, 2.75, 2.68], "Y34–O196": [3.07, 3.06, 3.06, 2.88, 2.72, 2.52, 2.46], "Si112–O173": [1.69, 1.69, 1.7, 1.77, 2.31, 2.8, 2.74], "Si112–H206": [2.79, 2.68, 2.66, 2.31, 1.74, 1.49, 1.48], "O173–H207": [2.86, 2.99, 2.69, 2.07, 1.54, 0.96, 0.97], "H206–H207": [0.74, 0.74, 0.74, 0.74, 0.84, 1.74, 2.79]}}, "r²SCAN": {"distance_along_it_angstrom": [0.0, 1.35, 2.81, 4.26, 5.18, 6.23, 7.19], "uncorrected_energy_eV": [0.0, 0.01, 0.38, 1.32, 0.25, 0.0, -0.06], "lengths_angstrom": {"Y3–O44": [2.28, 2.36, 2.38, 2.45, 2.56, 2.63, 3.25], "Y8–O44": [3.85, 3.82, 3.75, 3.63, 3.49, 3.41, 2.8], "Y18–O171": [2.97, 3.1, 3.22, 3.29, 3.31, 3.35, 3.29], "Y22–O72": [3.89, 2.78, 2.69, 2.67, 2.66, 2.64, 2.62], "Y22–O168": [2.98, 3.15, 3.2, 3.22, 3.22, 3.23, 3.28], "Y34–O196": [3.17, 3.13, 2.94, 2.75, 2.56, 2.51, 2.47], "Si112–O173": [1.69, 1.7, 1.76, 2.35, 2.72, 2.69, 2.73], "Si112–H206": [2.73, 2.71, 2.43, 1.76, 1.5, 1.48, 1.48], "O173–H207": [2.89, 2.79, 2.14, 1.58, 0.98, 0.97, 0.98], "H206–H207": [0.74, 0.74, 0.74, 0.84, 1.46, 2.41, 2.8]}}}, "hydrogen's_vibrations_in_r²SCAN": {"moving_atoms_with_all_others_held": ["H206", "H207"], "harmonic_modes_per_cm": {"start": [213, 234, 494, 555, 594, 4429], "top": ["397i", 370, 899, 1008, 1518, 3042], "end": [724, 803, 895, 1036, 2170, 3352], "H₂ in the gas": [4437]}, "zero_point_energy_to_add_eV": {"barrier": {"H": 0.02, "D": 0.014}, "top_over_H₂_in_the_gas": {"H": 0.15, "D": 0.11}, "reverse_barrier": {"H": -0.133, "D": -0.094}, "reaction_energy": {"H": 0.153, "D": 0.108}}}, "rates": {"about": "Estimates as (kT/h) exp(−barrier/kT), with any zero-point term above, and with no entropy or tunnelling. They are for atoms that already lie as at that end, so the supply of a reactant isn't in them. A barrier under 0.15 eV has none, nor has a path with no top between its ends, or an end that is held or that lies over a dip. The isotope ratio is from the harmonic partition functions of the modes above. An error of 0.1 eV is a factor of 18 at 125 °C, and of 6 at 400 °C.", "forward at 125 °C": {"log10_per_second": {"HSE06": -4.4, "HISS": -5.9, "r²SCAN": -4.0, "r²SCAN+rVV10": -3.8, "RPBE": -3.3}, "spread_in_decades": 2.6, "rate_over_that_with_D_for_every_moving_H": 1.5}, "forward at 400 °C": {"log10_per_second": {"HSE06": 2.9, "HISS": 2.0, "r²SCAN": 3.1, "r²SCAN+rVV10": 3.3, "RPBE": 3.6}, "spread_in_decades": 1.6, "rate_over_that_with_D_for_every_moving_H": 1.6}, "reverse at 125 °C": {"log10_per_second": {"HSE06": -4.5, "HISS": -5.9, "r²SCAN": -3.1, "r²SCAN+rVV10": -3.0, "RPBE": -1.7}, "spread_in_decades": 4.2, "rate_over_that_with_D_for_every_moving_H": 3.0}, "reverse at 400 °C": {"log10_per_second": {"HSE06": 2.8, "HISS": 2.0, "r²SCAN": 3.7, "r²SCAN+rVV10": 3.7, "RPBE": 4.5}, "spread_in_decades": 2.5, "rate_over_that_with_D_for_every_moving_H": 2.0}}, "electrons_in_HSE06": {"gap of amorphous Y₂O₃, eV": 5.15, "start": {"iao_charges": {"H206": -0.01, "H207": 0.02, "Si112": 1.7, "O173": -0.89}}, "top": {"iao_charges": {"H206": -0.02, "H207": 0.17, "Si112": 1.62, "O173": -0.93}}, "end": {"iao_charges": {"H206": -0.19, "H207": 0.4, "Si112": 1.44, "O173": -0.82}}}, "ends_in_HSE06": {"start": [{"atom": "H206", "bonds_angstrom": {"H207": 0.741}}, {"atom": "H207", "bonds_angstrom": {"H206": 0.741}}, {"atom": "Si112", "bonds_angstrom": {"O53": 1.609, "O56": 1.628, "O196": 1.634, "O173": 1.691}, "bond_angles_degrees": [101.9, 101.9, 106.1, 106.6, 114.6, 126.2]}, {"atom": "O173", "bonds_angstrom": {"Si130": 1.631, "Si112": 1.691}, "bond_angles_degrees": [147.8]}], "end": [{"atom": "H206", "bonds_angstrom": {"Si112": 1.48}}, {"atom": "H207", "bonds_angstrom": {"O173": 0.975}}, {"atom": "Si112", "bonds_angstrom": {"H206": 1.48, "O53": 1.613, "O56": 1.62, "O196": 1.679}, "bond_angles_degrees": [99.7, 103.3, 103.8, 114.1, 116.1, 116.6]}, {"atom": "O173", "bonds_angstrom": {"H207": 0.975, "Si130": 1.621}, "bond_angles_degrees": [112.6]}]}, "near_atoms_in_HSE06_angstrom": {"start": {"H207": [0.52, -1.67, 0.94], "H206": [1.05, -1.41, 0.49], "O173": [-0.72, 0.6, -0.28], "Si112": [0.12, 0.11, -1.66], "Si130": [-2.05, 0.45, 0.65], "O53": [0.95, 1.4, -2.17], "O56": [-1.01, -0.42, -2.71], "O196": [1.25, -1.07, -1.74], "O161": [-1.78, -0.04, 2.16], "O170": [-2.87, -0.64, -0.25], "O66": [3.25, -0.65, 0.97], "O54": [-0.09, 2.72, 1.78], "O67": [2.3, 1.56, 2.06], "O148": [1.64, -0.77, 2.99], "Si106": [2.84, 0.08, 2.35], "O92": [-0.44, -3.77, -0.54], "Y16": [-2.97, 0.6, -2.47], "O48": [-0.5, -3.23, 2.06], "Y17": [-0.03, 3.43, -2.04], "O151": [-3.08, 1.71, 0.84], "Si129": [1.35, 2.78, 2.52], "O164": [-1.49, 3.69, -0.34], "Y37": [1.6, -3.27, -1.53], "Si131": [0.0, -4.26, 0.92], "Si117": [-1.1, 3.87, 1.2], "Y3": [2.68, 0.21, -3.36], "Y34": [-0.16, -1.81, -4.36], "O202": [1.67, -4.45, 0.75], "O44": [2.1, -1.63, -4.65], "Y8": [0.49, -2.6, -7.99], "Y22": [-4.62, 5.4, -4.82], "O72": [4.22, -3.84, -6.57]}, "top, those over 0.1 Å from the start": {"H207": [0.0, 0.0, 0.0], "H206": [0.62, -0.56, -0.1], "O173": [-1.13, 0.99, -0.31], "Si112": [0.32, -0.09, -1.75], "Si130": [-2.29, 0.63, 0.72], "O53": [1.04, 1.28, -2.05], "O56": [-0.96, -0.61, -2.55], "O196": [1.41, -1.24, -2.14], "O161": [-1.88, 0.19, 2.22], "O170": [-2.95, -0.65, -0.07], "O66": [3.15, -0.65, 0.89], "O54": [-0.13, 2.84, 1.75], "O67": [2.2, 1.57, 2.02], "O148": [1.57, -0.78, 2.91], "O92": [-0.39, -3.63, -0.56], "Y16": [-2.85, 0.59, -2.33], "O48": [-0.45, -3.11, 2.05], "Y17": [-0.04, 3.35, -1.98], "O151": [-3.43, 1.77, 0.93], "O164": [-1.59, 3.8, -0.35], "Y37": [1.68, -3.43, -1.58], "Si117": [-1.18, 3.97, 1.18], "Y3": [2.85, 0.14, -3.42], "Y34": [-0.01, -1.9, -4.36], "O44": [2.24, -1.73, -4.88], "O72": [4.52, -4.19, -6.48]}, "end, those over 0.1 Å from the start": {"H207": [-0.49, 1.59, 0.54], "H206": [0.53, -0.84, -0.38], "O173": [-1.11, 1.05, 0.01], "Si112": [0.48, -0.3, -1.76], "Si130": [-2.42, 0.6, 0.87], "O53": [1.08, 1.18, -1.97], "O56": [-0.89, -0.65, -2.55], "O196": [1.55, -1.29, -2.6], "O161": [-2.0, 0.17, 2.35], "O170": [-2.91, -0.59, -0.12], "O54": [-0.06, 2.81, 1.67], "O148": [1.56, -0.79, 2.89], "O92": [-0.34, -3.69, -0.62], "Y16": [-2.77, 0.54, -2.42], "O48": [-0.45, -3.14, 1.99], "Y17": [0.05, 3.3, -2.05], "O151": [-3.55, 1.74, 1.01], "Y37": [1.72, -3.38, -1.64], "Si131": [0.02, -4.18, 0.86], "Si117": [-1.14, 3.96, 1.14], "Y3": [2.91, 0.35, -3.36], "Y34": [0.04, -1.92, -4.43], "O44": [2.12, -1.99, -5.49], "Y8": [0.68, -2.53, -7.83], "Y22": [-4.65, 5.47, -4.9], "O72": [4.6, -4.29, -6.5]}}, "run_times": ["r²SCAN relaxation in our DFT code (205 atoms): 38 s on 16 vCPUs (AMD EPYC).", "r²SCAN single point with a search for lower states in our DFT code (205 atoms): 169 s on 16 vCPUs (AMD EPYC).", "sketches of the reaction's routes from a model of springs: 4 s on 2 vCPUs (AMD EPYC).", "searches for saddles and their ends with a learned potential, and not DFT (207 atoms): 74 s on one shared H100.", "r²SCAN single point in our DFT code, 2 runs (207 atoms): 39 to 51 s each on 16 vCPUs (Intel Xeon, Intel Xeon 6975P-C).", "r²SCAN relaxation of a reaction's end in our DFT code, 2 runs (207 atoms): 95 to 158 s each on 16 vCPUs (AMD EPYC).", "search of the reaction's routes with the learned potential PET-MAD (207 atoms): 772 s on 16 vCPUs (AMD EPYC).", "r²SCAN relaxation of a reaction's end in our DFT code, 2 runs (207 atoms): 14 to 16 s each on one H100.", "r²SCAN elastic band in our DFT code (207 atoms): 40 s on one H100.", "r²SCAN single point with a search for lower states in our DFT code, 3 runs (207 atoms): 12 to 13 s each on one H100.", "HSE06 relaxation in our DFT code (205 atoms): 310 s on 16 vCPUs (AMD EPYC).", "HSE06 single point with a search for lower states in our DFT code (205 atoms): 32 s on one H200.", "HSE06 relaxation of a reaction's end in our DFT code, 2 runs (207 atoms): 19 to 26 s each on one H100.", "HSE06 elastic band in our DFT code (207 atoms): 107 s on one H100.", "HSE06 single point with a search for lower states in our DFT code, 3 runs (207 atoms): 32 to 33 s each on one H100.", "HISS single point with a search for lower states in our DFT code, 3 runs (207 atoms): 49 to 51 s each on one H100.", "HISS single point with a search for lower states in our DFT code (205 atoms): 56 s on one H200.", "RPBE single point with a search for lower states in our DFT code, 3 runs (207 atoms): 9 s each on one H100.", "RPBE single point with a search for lower states in our DFT code (205 atoms): 96 s on 16 vCPUs (AMD EPYC).", "r²SCAN+rVV10 single point with a search for lower states in our DFT code, 3 runs (207 atoms): 10 to 11 s each on one H100.", "r²SCAN+rVV10 single point with a search for lower states in our DFT code (205 atoms): 117 s on 16 vCPUs (AMD EPYC).", "r²SCAN displacements of hydrogen in our DFT code, 3 runs (207 atoms): 292 to 450 s each on 16 vCPUs (Intel Xeon 6975P-C)."]}